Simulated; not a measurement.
{"formula": "ErFe6Ge6", "space_group": "P6/mmm", "property": "optical response and colour of a metal", "method": {"name": "r²SCAN", "program": "our DFT code", "known_error": "In our tests on 21 metals, its reflectance near 633 nm missed the measured one by 4 percentage points in the median, but by 19 to 28 in copper, TiN and AuAl₂, and in an earlier test by 38 in VN."}, "notes": ["The spectrum is that of independent particles, without local fields or spin–orbit coupling. The free electrons' damping isn't calculated, but taken as 0.1 eV. The transitions between bands are smeared by 0.1 eV, and their lifetimes, which would smooth peaks and dips, are left out.", "A reflectance is a flat surface's at normal incidence, and the colour is that of its mirror reflection in daylight. They and ε are means over polarisations. The film is free-standing and has that mean ε, and the sunlight is AM1.5G. The sphere is far smaller than the wavelength, and a value for a range is a mean over photon energy. The dip is the lowest clear local minimum from 390 to 750 nm, and its place is only rough.", "These are the figures of the magnetic order that is given, and can change much with that order. The plasma energy and colour can be far off if the moments are false. The 4f electrons of Er are held in the core, so every transition from or to them is missing.", "The lowest plasmon is taken as the first energy at which ε₁ rises through zero with an ε₂ under 2, or under 5 if that zero is sharp. The strongest peak of energy loss can lie far higher. Over 8 eV ε₁ often grazes zero, so the plasmon can be many eV wide, and another zero could have counted. Its energy hasn't been tested against measurement.", "The remaining notes are on the crystal's structure and ground state.", "Er is calculated as trivalent, with its 4f electrons held in the core, so their moment and levels are left out. Its PAW file is pslibrary's, regenerated with an added f projector that was set by agreement with VASP.", "r²SCAN can give a metal moments that are too large, or that the real one lacks, and can choose the wrong order."], "structure": {"cell": {"a": 5.111, "c": 8.145}, "sites": [["Er", "1a", 0, 0, 0], ["Fe", "6i", 0.5, 0, 0.25], ["Ge", "2c", "1/3", "2/3", 0], ["Ge", "2d", "1/3", "2/3", 0.5], ["Ge", "2e", 0, 0, 0.3454]], "relaxed_in": "r²SCAN", "starting_structure": "a calculated one from the Materials Project"}, "values": {"unscreened_plasma_energy_of_free_electrons_eV": 2.3, "least_unscreened_plasma_energy_over_polarisations_eV": 2.21, "polarisation_of_plasmon_and_onset": "along c", "lowest_plasmon_eV": 18.68, "interband_onset_eV": null, "reflectance_percent": {"450 nm": 46, "550 nm": 50, "633 nm": 52, "650 nm": 52}, "permittivity_at_633_nm": {"ε1": 5.8, "ε2": 22}, "dip_in_reflectance": {"wavelength_nm": 450, "reflectance_percent": 46}, "interband_ε2": {"0.5 eV": 52, "0.75 eV": 44, "1 eV": 36, "1.25 eV": 28, "1.5 eV": 27, "2 eV": 22, "3 eV": 16, "5 eV": 13}, "colour_CIELAB": {"L*": 76, "a*": -1, "b*": 4, "C*": 4}, "sunlight_absorbed_by_an_opaque_piece_percent": 46, "daylight_through_a_10_nm_film_percent": 22, "width_of_hyperbolic_range_eV": 0.0, "absorption_of_a_small_sphere_in_water_um2_per_um3": {"400 to 700 nm": 12, "700 to 1350 nm": 4.5}, "mean_interband_ε2_from_800_to_2500_nm": 36}, "ground_state": {"method": "r²SCAN", "program": "our DFT code", "energy_above_hull_meV_per_atom": 0, "magnetic_order_without_4f_moments": "antiferromagnetic"}, "notes_on_the_results": {"notes": ["The free electrons' plasma energy is 2.30 eV (2.2 across c and 2.5 along c). The plasmon is given for light polarised along c, where the crystal conducts best. That polarisation's ε₁ first rises through zero at 0.34 eV, but with an ε₂ of 91 that is too damped to count as a plasmon. The lowest zero that is sharp, or has little loss, is the plasmon at 18.68 eV.", "For light polarised along c, the ε₂ of the transitions between bands is already over 1 at 0.3 eV, the lowest energy that is looked at, so no onset is given. A clear window, in which it stays under 1 just above the plasmon, is looked for only where the plasmon lies under 5 eV.", "At 633 nm, depending on the polarisation, it reflects 49% across c and 56% along c, a contrast of 7 points.", "The absorption of a small sphere of it in water has no strong, clear peak between 0.5 and 5 eV, but rises to 42 μm² per μm³ by 5 eV. The sphere's plasmon needs ε₁ near −3.5 and a small ε₂.", "From 4.20 eV to 4.53 eV, ε₁ is negative for one polarisation and positive for another, and that is the widest of several such stretches. But to count as hyperbolic it has to be larger in size than ε₂ in both, and no such range is 0.05 eV wide. Within that stretch it comes nearest at 4.46 eV, where ε is −1.2 + 16i across c and 1.4 + 17i along c."]}, "run_times": {"this_property": ["Our DFT code, r²SCAN single point with independent-particle optics (13 atoms, 600 k-points, 92 empty bands, spin-polarised): 2.4 h on 16 vCPUs (AMD EPYC)."]}}